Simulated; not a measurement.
{"formula": "V2O5", "space_group": "Pmmn", "property": "point defect", "of": {"defect": "interstitial Li"}, "method": {"name": "HSE06 supercell at one k-point, with the atoms held where r²SCAN+rVV10 left them after a search in PBEsol, and corrected for its size", "program": "VASP 6.6.1, with our DFT code for the band gap and the permittivities, and pydefect 0.10.1 for the correction", "known_error": "This sort of defect wasn't checked systematically, but donors' levels deeper than 0.1 eV were 0.3 eV from measured ones on average, and anion vacancies' 0.5 eV."}, "notes": ["Charges from +1 to −1 were calculated, in a supercell of 112 atoms whose images lie 11.0 Å apart. There, at one mean-value k-point, away from Γ, VASP relaxed seven defect structures with PBEsol, and then, with r²SCAN+rVV10, the best at each charge that the defect held. A relaxation stops, often at its first step in the second functional, once it is predicted to gain under 4 meV more in the first or 8 meV in the second, and that gain is counted. One that runs out of steps may have up to 50 meV left. The size correction (after Kumagai and Oba) uses a static permittivity of 5 to 27 by axis.", "Only its likeliest places were calculated, so a lower one may have been missed. Only the nearest neighbours are listed, so longer bonds may be left out.", "In such a compound of V, HSE06's gap may be too wide as well as too narrow, and the levels' depths err with it.", "The remaining notes are on the crystal's structure and ground state.", "A real form can lie above another if it is made at high pressure or temperature. DFT can also misrank two forms, as r²SCAN puts rutile above anatase, and hcp Co above bcc.", "In our tests on thirteen oxides of pentavalent V, the gap in r²SCAN was from 13% narrower than the measured one to 30% wider, and more often wider."], "caution": "Some of these results are doubtful; see the notes after them.", "values": {"host_band_gap_eV": 3.26, "stable_charges": [1, 0], "further_charges_may_be_stable": true, "transition_levels": [{"charges": "+1/0", "above_valence_band_eV": 2.68, "below_conduction_band_eV": 0.58}]}, "structure": {"origin_choice": 2, "cell": {"a": 3.535, "b": 11.564, "c": 4.222}, "sites": [["V", "4e", 0.25, 0.1018, 0.1118], ["O", "2a", 0.25, 0.25, 1.0064], ["O", "4e", 0.25, 0.1032, 0.4852], ["O", "4e", 0.25, 0.5687, 0.9962]], "relaxed_in": "r²SCAN+rVV10", "starting_structure": "a measured one from the Crystallography Open Database"}, "ground_state": {"method": "r²SCAN+rVV10", "program": "our DFT code", "energy_above_hull_meV_per_atom": 13, "magnetic_order": "none"}, "notes_on_the_results": {"notes": ["VASP then ran HSE06 on two of the defect's structures and on the perfect cell, with the atoms held. Those are the states that were stable in r²SCAN or might become so, and the hybrid hasn't tested any other charge. The valence-band top is the perfect cell's highest level, moved by r²SCAN's step from its k-point to the true top, and the gap of 3.3 eV is HSE06's by our DFT code.", "As the Fermi level rises through the gap, the defect's charge goes from +1 to 0. (+1/0) lies 2.68 eV above the valence-band top and 0.58 eV below the conduction-band bottom. No negative state was found to be stable in the gap (but no starting structure put a second electron into the first one's distortion).", "Counting from the valence-band top, the study from r²SCAN+rVV10's energies, in the same gap, has (+1/0) at 2.85 eV. That study's energy at a charge of 0 isn't plain r²SCAN's, whose self-interaction tends to spread a carrier. The trapped electron's energy is taken from its orbital, as calculated in the same structure without that carrier.", "At a charge of +1, it has 8 O at 2.16 to 2.59 Å. At a charge of 0, with one unpaired electron and 68% of the atoms' spin on two V, it has 8 O at 2.18 to 2.52 Å.", "At a charge of 0, HSE06 leaves a force of 1.0 eV/Å, net of any in the perfect cell, on an atom, so that state might gain up to some tenths of an eV by relaxing. With self-interaction taken out, the study in r²SCAN traps an electron 0.41 eV from the conduction-band bottom, at a charge of 0. Methods can differ by half an eV or more on such a carrier, even on one structure.", "The remaining notes are on the crystal's structure and ground state.", "The crystal lies 13 meV per atom above another structure of this formula, one from our own calculations in space group P4/n."]}, "run_times": {"this_property": ["Our DFT code, r²SCAN single point, 2 runs (14 atoms): 7 s (48 k-points) and 10 s (224 k-points) on 4 vCPUs.", "Our DFT code, r²SCAN single point with band energies (14 atoms, 48 k-points, bands at 97 k-points): 6 s on 16 vCPUs (AMD EPYC).", "Our DFT code, r²SCAN single point with band energies, 3 runs (14 atoms): from 6 s (48 k-points, bands at 8 k-points) to 9 s (48 k-points, bands at 31 k-points) on 4 vCPUs (Intel Xeon), summing to 23 s.", "Our DFT code, HSE06 single point with band energies (14 atoms, 64 k-points, bands at 3 k-points): 33 s on 16 vCPUs (AMD EPYC).", "Our DFT code, r²SCAN DFPT Γ-point phonons, permittivity and Born charges with their ground state (14 atoms, 100 k-points, further k-points of its own for the field's response): 23 s on 16 vCPUs (AMD EPYC).", "pydefect, finite-size charge corrections, 15 runs: 3 to 6 s each on 4 vCPUs (AMD EPYC), summing to 56 s.", "Its runs, timed or not, include those on the perfect crystal, and the semilocal search for the defect's structures."]}}